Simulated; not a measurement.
{"formula": "Ge3N4", "space_group": "Fd-3m", "property": "the elastic constants, and the bulk, shear and Young's moduli, in a hybrid", "method": {"name": "small strains in a hybrid, starting from the crystal as relaxed in B3LYP", "program": "dft", "run_in": "B3LYP", "as_run": ["The DFT code strained the relaxed crystal in B3LYP. Its stresses are corrected for a coarse k-mesh by runs of r²SCAN."], "in_general": "The crystal is strained slightly along each independent direction, in the hybrid that relaxed it and its own magnetic order. Each cell's atoms are relaxed on a coarse k-mesh, and r²SCAN's change of stress on a fine one corrects for that, except in a magnetic or correlated insulator, or where a strain nearly closes r²SCAN's gap. The moduli are Hill's means at 0 K. The DFT code relaxes the crystal and each strained cell's atoms, and gives the stresses. Our own scripts combine them and fit the constants."}, "notes": ["The DFT code strained the relaxed crystal in B3LYP. Its stresses are corrected for a coarse k-mesh by runs of r²SCAN."], "structure": {"origin_choice": 2, "cell": {"a": 8.276}, "sites": [["Ge", "8a", 0.125, 0.125, 0.125], ["Ge", "16d", 0.5, 0.5, 0.5], ["N", "32e", 0.2582, 0.2582, 0.2582]], "relaxed_in": "B3LYP", "starting_structure": "a calculated one from the Materials Project"}, "values": {"bulk_modulus_in_GPa": 231, "shear_modulus_in_GPa": 174, "Young's_modulus_in_GPa": 418}, "notes_on_the_results": {"notes": ["Elastic constants in GPa (atoms relaxed under strains of about 1%): C₁₁ = 378, C₁₂ = 157, C₄₄ = 237.", "A polycrystal, by Hill's mean: bulk modulus 231 GPa, shear modulus 174 GPa, Young's modulus 418 GPa, Poisson's ratio 0.20.", "Held at the hybrid's lattice and not its own, and with its atoms relaxed, r²SCAN gives a bulk modulus of 222 GPa and a shear modulus of 173 GPa."]}, "run_times": {"this_calculation": ["r²SCAN relaxation in a fixed cell for the elastic constants (14 atoms, 5×5×5 k-mesh, 3 steps): 5 s on 4 vCPUs (AMD EPYC).", "r²SCAN relaxation in a fixed cell for the elastic constants, 2 runs (14 atoms, 5×5×5 k-mesh, 3 steps): 4 to 5 s each on 16 vCPUs (AMD EPYC).", "B3LYP relaxation in a fixed cell for the elastic constants, 2 runs (14 atoms, 4×4×4 k-mesh, 2 steps): 13 to 16 s each on 16 vCPUs (AMD EPYC).", "r²SCAN single point for the elastic constants, 4 runs (14 atoms): from 6 s (4×4×4 k-mesh) to 7 s (5×5×5 k-mesh) on 4 vCPUs, summing to 26 s.", "Together these used 12 vCPU-minutes."]}}